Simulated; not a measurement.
{"formula": "Y4NiIn3", "space_group": "P4/mmm", "property": "plasma frequency and Fermi velocity", "method": {"name": "r²SCAN", "program": "The DFT code and BoltzTraP2 26.3.1", "known_error": "In our tests on 28 metals, its plasma frequencies missed the measured ones by 13% in the median and were mostly too high, most of all in the magnets Fe and FeSn, at 1.7 and 2.6 times the measured."}, "notes": ["BoltzTraP2 interpolated the bands from 420 irreducible k-points. The sums over the Fermi surface are at 300 K, without spin–orbit coupling. The plasma frequency is Drude's, unscreened. All electrons are taken to have one mean free path λ, which isn't calculated. Correlations that make electrons heavier are left out.", "These are the figures of the magnetic order that is given, and can change much with that order."], "caution": "The crystal's structure or ground state is in some doubt; see the notes after the results.", "structure": {"cell": {"a": 3.464, "c": 16.413}, "sites": [["Y", "2g", 0, 0, 0.0988], ["Y", "2g", 0, 0, 0.3663], ["Ni", "1c", 0.5, 0.5, 0], ["In", "1d", 0.5, 0.5, 0.5], ["In", "2h", 0.5, 0.5, 0.2342]], "relaxed_in": "r²SCAN", "starting_structure": "a calculated one from the Alexandria database"}, "values": {"plasma_frequency_eV": 3.94, "rms_fermi_velocity_1e5_m_per_s": 5.23, "resistivity_times_mean_free_path_1e-16_ohm_m2": 18.0, "lowest_plasma_frequency_eV": 3.14, "highest_plasma_frequency_eV": 4.29, "resistivity_times_mean_free_path_along_best_axis_1e-16_ohm_m2": 15.5, "resistivity_times_mean_free_path_along_worst_axis_1e-16_ohm_m2": 26.6}, "ground_state": {"method": "r²SCAN", "program": "dft", "energy_above_hull_meV_per_atom": 62, "magnetic_order": "antiferromagnetic", "kind_of_order_is_decided_in_this_method": false}, "notes_on_the_results": {"notes": ["The plasma frequency is 4.29 eV in the ab plane and 3.14 along c, with a root mean square of 3.94. On their own k-mesh, these sums have 0.54 states per eV and atom at the Fermi level.", "The resistivity times λ is 15.5 × 10⁻¹⁶ Ω m² in the ab plane and 26.6 along c, with a harmonic mean of 18.0.", "The remaining notes are on the crystal's structure and ground state.", "The magnetic order is undecided, since the lowest states are too close to rank with confidence. DFT often gives a metal weak moments that the real one lacks, so this one's may not be real."]}, "run_times": {"this_property": ["r²SCAN single point with band energies, 7 runs (16 atoms, 242 k-points, spin-polarised): from 25 s (bands at 36 k-points) to 1.9 min (bands at 320 k-points) on 16 vCPUs (AMD EPYC), summing to 9.0 min.", "BoltzTraP2, band interpolation and Boltzmann transport, 4 runs (16 atoms): from 9 s (28 bands, 36 irreducible k-points) to 17 s (30 bands, 420 irreducible k-points) on 4 vCPUs (AMD EPYC), summing to 50 s.", "Together these used 2.5 vCPU-hours."]}}